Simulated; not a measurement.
{"molecule": "Ir(hfac)(CO)", "what": "How carbonyl(hexafluoroacetylacetonato)iridium ionises, takes up an electron and breaks into ions, in the gas", "formula": "C6HF6IrO3", "ligands": {"hfac": "hexafluoroacetylacetonato", "CO": "carbonyl"}, "about": "Each species is calculated as one molecule in vacuum, in its lowest form found. Molecules are chosen to fill series, and some have never been made.", "series": ["The ions of Ir(CO)X, in the gas", "The ions of Ir(hfac)L (L neutral), in the gas", "The ions of Ir(hfac)(CO)ₙ, in the gas", "Ions by the loss of X from Ir(CO)X, in the gas", "Ions by the loss of hfac from Ir(hfac)L (L neutral), in the gas", "Ions by the loss of hfac from Ir(hfac)(CO)ₙ, in the gas", "Ions by the loss of CO from Ir(CO)X, in the gas", "Ions by the loss of L from Ir(hfac)L (L neutral), in the gas"], "method": {"program": "PySCF 2.15.1, with density fitting. Our own code converges most of its orbitals, by direct minimisation, moves the atoms, and does some of its sums in a faster order.", "structures": "Relaxed in ωB97X-D3(BJ) and def2-TZVP (def2-SVP on C and H past 12 atoms), with core potentials beyond Kr, and with diffuse s and p functions for an anion. Differences of its forces gave the harmonic vibrations. Hirshfeld's charges and spins rest on spherical, spin-restricted Hartree–Fock atoms in their ground configurations, with fractional fillings.", "search": "A neutral's shapes, conformers and spins were searched with the learned potential OrbMol-v2, and then with DFT. Each ion was relaxed in its likely spins, first in def2-SVP, from the neutral's structure, from forms that the potential proposed and, with up to 8 atoms, from stretched and bent ones. It's the lowest form that any start reached, even if its bonds changed. Other isomers weren't searched for, and may lie lower.", "energies": "Differences of single points on those structures, with all electrons and scalar relativity (X2C), in x2c-TZVPPall with diffuse s, p and d functions (on H, x2c-TZVPall with a diffuse s). Each electronic state is the lowest found in ωB97X-D3(BJ), and the other methods start from it. Open shells are unrestricted, and so is a singlet where that was found to lower it. The main method is ωB97M-V, whose VV10 term is added after convergence, and B2GP-PLYP is a double hybrid. Each species has the spin that is lowest in ωB97M-V, unless all three other functionals put another lower. PBE0, and r²SCAN more so, tend to spread a hole or an extra electron too widely, which makes such ions too stable. An anion counts only if it holds its electron, in ωB97M-V and at its own structure, since the energy of one that doesn't depends on the basis.", "shared_terms": "Every method's value includes the same spin–orbit shift, from two-component X2C with Boettger's screening, in a split-valence basis, with 30% exact and 70% non-collinear Slater exchange, whose spin part is scaled where a transition metal's spin would otherwise change. In tests that scaling itself lowered a state by up to 0.14 eV (2% of an ionisation energy), and which states had it isn't recorded. The shift can also miss much of a degenerate level's lowering, which matters most in small radicals of heavy metals. Adiabatic values and thresholds are for 0 K, with the same unscaled zero-point energies. Vertical ones have none. An affinity is positive where the anion lies below the neutral.", "neutrals_whose_search_was_refined_in_PBE0-D3(BJ)_in_dft": ["Ir(hfac)(CO)", "hfac", "Ir(hfac)", "CO"]}, "checks_against_measurements": ["On 24 measured vertical ionisation energies of transition metals' compounds (d⁰ and d¹⁰ halides and oxides, metallocenes and two carbonyls), ωB97M-V is off by a mean of 0.22 eV (2.3%), which passes the limit of 5% that was set beforehand, as do its trends. It had no case like this one, so this counts as unchecked.", "On 23 measured adiabatic ionisation energies of transition metals' compounds (small oxides, carbonyls, Cp compounds and three monofluorides), ωB97M-V is off by a mean of 0.22 eV (2.9%), which passes the limit of 5% that was set beforehand, as do its trends. It had no case like this one, so this counts as unchecked.", "On 36 measured adiabatic electron affinities of transition metals' compounds (mostly oxides and carbonyls, with only two halides), ωB97M-V is off by a mean of 0.20 eV (9.8%), which passes the limit of 12% that was set beforehand, as do its trends. It had no case like this one, so this counts as unchecked.", "On 14 measured vertical detachment energies (two thirds of them of metal halides' closed-shell anions), ωB97M-V is off by a mean of 0.13 eV (2.7%), but that is too few to judge. It gave no value for 1 more. Its mean signed error is -2.0%, and its largest is 0.22 eV. Its differences between related molecules are 17% off, and 5 of the 5 that are clearly not zero have the right sign. The other methods' mean errors are PBE0-D3(BJ) 11.1% on 14, r²SCAN-D4 15.0% on 14, B2GP-PLYP-D3(BJ) 5.4% on 14, CCSD(T) 1.2% on 14.", "On 16 measured thresholds of dissociative ionisation (of halomethanes, three hydrides and three carbonyls), ωB97M-V is off by a mean of 0.25 eV (2.1%), which passes the limit of 3% that was set beforehand, as do its trends. It had no case like this one, so this counts as unchecked.", "Vertical affinities and the other thresholds have no check of their own."], "check_of_the_search": "120 of these molecules, of up to 25 atoms, were drawn at random and calculated again from other starts, with twice the search. Of 63 main-group ones, 59 kept their ionisation energies and adiabatic affinity within 0.05 eV (about 0.5% of an ionisation energy), and in 1 a value changed by over 0.2 eV or only one search found the ion. Of 57 with a transition metal, 54 kept their ionisation energies and adiabatic affinity within 0.05 eV (about 0.5% of an ionisation energy), and in none a value changed by over 0.2 eV or only one search found the ion.", "check_in_a_second_code": "Psi4 1.11 repeated ωB97M-V's single points for 56 small molecules drawn at random, from its own first guess and with no search for the electronic state. Of 99 adiabatic ionisation energies and affinities, 88 agree within 0.02 eV (about 0.2% of an ionisation energy, or 1% of an affinity), and 9 differ by over 0.1 eV. In 8 of those Psi4's total energies are the higher, as they would be if it stopped in a higher state. The median difference is 0.3 meV. ", "doubts": ["Some of these results are doubtful; see the notes after them."], "ionisation": {"vertical_ionisation_energy": {"eV": {"ωB97M-V": 8.39, "PBE0-D3(BJ)": 8.44, "r²SCAN-D4": 8.47, "B2GP-PLYP-D3(BJ)": 8.67}, "agreement": "They agree on its sign, and span 0.28 eV (3% of ωB97M-V's).", "of_which_eV": {"spin–orbit": -0.18}}, "adiabatic_ionisation_energy": {"eV": {"ωB97M-V": 8.21, "PBE0-D3(BJ)": 8.31, "r²SCAN-D4": 8.4, "B2GP-PLYP-D3(BJ)": 8.54}, "agreement": "They agree on its sign, and span 0.33 eV (4% of ωB97M-V's).", "of_which_eV": {"zero-point": 0.0, "spin–orbit": -0.19}}, "the_ion's_relaxation_from_the_neutral's_structure_in_ωB97M-V_eV": -0.17, "the_orbital_that_is_emptied_in_ωB97M-V": {"percent_on": {"Ir 5d": 78, "Ir 6s": 19}, "rms_radius_Å": 1.2, "without_that_electron_it_is_a": "doublet"}}, "attachment": {"vertical_electron_affinity": {"eV": {"ωB97M-V": 1.91, "PBE0-D3(BJ)": 2.13, "r²SCAN-D4": 2.3, "B2GP-PLYP-D3(BJ)": 1.7}, "agreement": "They agree on its sign, and span 0.60 eV (31% of ωB97M-V's).", "of_which_eV": {"spin–orbit": -0.03}}, "adiabatic_electron_affinity": {"eV": {"ωB97M-V": 2.44, "PBE0-D3(BJ)": 2.45, "r²SCAN-D4": 2.56, "B2GP-PLYP-D3(BJ)": 2.63}, "agreement": "They agree on its sign, and span 0.19 eV (8% of ωB97M-V's).", "of_which_eV": {"zero-point": 0.07, "spin–orbit": 0.01}}, "anion's_vertical_detachment_energy": {"eV": {"ωB97M-V": 2.94, "PBE0-D3(BJ)": 3.01, "r²SCAN-D4": 3.11, "B2GP-PLYP-D3(BJ)": 3.3}, "agreement": "They agree on its sign, and span 0.36 eV (12% of ωB97M-V's).", "of_which_eV": {"spin–orbit": -0.19}}, "the_ion's_relaxation_from_the_neutral's_structure_in_ωB97M-V_eV": -0.42, "the_extra_electron's_orbital_in_the_relaxed_anion_in_ωB97M-V": {"percent_on": {"Ir 5d": 58, "Ir 6s": 36}, "rms_radius_Å": 1.5, "without_that_electron_it_is_a": "triplet"}}, "breaking": {"a_threshold_is": "The least energy that an electron has to bring, for two parts at rest in their lowest forms. An ion can appear later than that, since no barrier or rate of breaking is calculated, and attachment happens only at the molecule's resonances, which aren't calculated either. A negative threshold means that the step gives out energy. To break a bond into neutrals or an ion pair, an electron usually has to excite the molecule first, which can take several eV more than the energy given. Only the breaks that are listed were calculated, and another, such as one within a ligand or the loss of H2 or HX, may need less.", "breaks": [{"parts": [{"species": "Ir(CO)", "name": "carbonyliridium", "spins": {"Ir(CO)": "doublet", "Ir(CO)⁺": "triplet", "Ir(CO)⁻": "singlet"}, "in_ωB97M-V_eV": {"adiabatic ionisation energy": 8.41, "adiabatic electron affinity": 0.89}}, {"species": "hfac", "name": "the neutral radical of the hexafluoroacetylacetonato ligand", "spins": {"hfac": "doublet", "hfac⁺": "singlet", "hfac⁻": "singlet"}, "in_ωB97M-V_eV": {"adiabatic ionisation energy, to hfac⁺ (rearranged)": 9.98, "adiabatic electron affinity": 4.0}, "notes": ["hfac⁺ has 1 new C–O contact at a bonding distance (1.57 Å).", "In the search's def2-SVP, the lowest form with the neutral's bonds is a triplet 0.9 eV higher, which may not be a minimum.", "In ωB97M-V the form found of hfac⁺ lies 0.07 eV above CF3C(O)CHCO and CF3⁺, so it's at best metastable, and a loose complex of those would be lower."]}], "thresholds": [{"bond dissociation energy at 0 K": "Ir(hfac)(CO) → Ir(CO) + hfac", "eV": {"ωB97M-V": 3.67, "PBE0-D3(BJ)": 3.75, "r²SCAN-D4": 3.9, "B2GP-PLYP-D3(BJ)": 3.9}, "agreement": "They agree on its sign, and span 0.23 eV (6% of ωB97M-V's).", "of_which_eV": {"zero-point": -0.14, "spin–orbit": -0.19}}, {"dissociative ionisation": "e⁻ + Ir(hfac)(CO) → Ir(CO)⁺ + hfac + 2 e⁻", "eV": {"ωB97M-V": 12.08, "PBE0-D3(BJ)": 12.32, "r²SCAN-D4": 12.63, "B2GP-PLYP-D3(BJ)": 12.66}, "agreement": "They agree on its sign, and span 0.58 eV (5% of ωB97M-V's).", "of_which_eV": {"zero-point": -0.14, "spin–orbit": -0.21}, "dissociation_energy_of_Ir(hfac)(CO)⁺_into_these_in_ωB97M-V_eV": 3.87}, {"dissociative ionisation": "e⁻ + Ir(hfac)(CO) → Ir(CO) + hfac⁺ (rearranged) + 2 e⁻", "eV": {"ωB97M-V": 13.65, "PBE0-D3(BJ)": 13.79, "r²SCAN-D4": 13.96, "B2GP-PLYP-D3(BJ)": 13.87}, "agreement": "They agree on its sign, and span 0.31 eV (2% of ωB97M-V's).", "of_which_eV": {"zero-point": -0.1, "spin–orbit": -0.19}, "dissociation_energy_of_Ir(hfac)(CO)⁺_into_these_in_ωB97M-V_eV": 5.45}, {"dissociative attachment": "e⁻ + Ir(hfac)(CO) → Ir(CO)⁻ + hfac", "eV": {"ωB97M-V": 2.78, "PBE0-D3(BJ)": 2.56, "r²SCAN-D4": 2.62, "B2GP-PLYP-D3(BJ)": 2.42}, "agreement": "They agree on its sign, and span 0.36 eV (13% of ωB97M-V's).", "of_which_eV": {"zero-point": -0.14, "spin–orbit": 0.17}, "dissociation_energy_of_Ir(hfac)(CO)⁻_into_these_in_ωB97M-V_eV": 5.21}, {"dissociative attachment": "e⁻ + Ir(hfac)(CO) → Ir(CO) + hfac⁻", "eV": {"ωB97M-V": -0.33, "PBE0-D3(BJ)": -0.24, "r²SCAN-D4": -0.12, "B2GP-PLYP-D3(BJ)": -0.27}, "agreement": "They agree on its sign, and span 0.21 eV (64% of ωB97M-V's).", "of_which_eV": {"zero-point": -0.13, "spin–orbit": -0.19}, "dissociation_energy_of_Ir(hfac)(CO)⁻_into_these_in_ωB97M-V_eV": 2.1}, {"ion pair": "e⁻ + Ir(hfac)(CO) → Ir(CO)⁺ + hfac⁻ + e⁻", "eV": {"ωB97M-V": 8.08, "PBE0-D3(BJ)": 8.33, "r²SCAN-D4": 8.61, "B2GP-PLYP-D3(BJ)": 8.49}, "agreement": "They agree on its sign, and span 0.53 eV (7% of ωB97M-V's).", "of_which_eV": {"zero-point": -0.13, "spin–orbit": -0.21}}]}, {"parts": [{"species": "Ir(hfac)", "name": "(hexafluoroacetylacetonato)iridium", "spins": {"Ir(hfac)": "singlet", "Ir(hfac)⁺": "doublet", "Ir(hfac)⁻": "doublet"}, "in_ωB97M-V_eV": {"adiabatic ionisation energy": 7.8, "adiabatic electron affinity": 1.75}}, {"species": "CO", "name": "carbon monoxide", "spins": {"CO": "singlet", "CO⁺": "doublet"}, "in_ωB97M-V_eV": {"adiabatic ionisation energy": 14.21}, "notes": ["No form of CO⁻ was found that holds its electron and lies less than 1 eV above CO, in ωB97X-D3(BJ) and without zero-point energy."]}], "thresholds": [{"bond dissociation energy at 0 K": "Ir(hfac)(CO) → Ir(hfac) + CO", "eV": {"ωB97M-V": 2.8, "PBE0-D3(BJ)": 3.13, "r²SCAN-D4": 3.29, "B2GP-PLYP-D3(BJ)": 3.09}, "agreement": "They agree on its sign, and span 0.49 eV (18% of ωB97M-V's).", "of_which_eV": {"zero-point": -0.11, "spin–orbit": -0.09}}, {"dissociative ionisation": "e⁻ + Ir(hfac)(CO) → Ir(hfac)⁺ + CO + 2 e⁻", "eV": {"ωB97M-V": 10.61, "PBE0-D3(BJ)": 11.0, "r²SCAN-D4": 11.25, "B2GP-PLYP-D3(BJ)": 11.18}, "agreement": "They agree on its sign, and span 0.64 eV (6% of ωB97M-V's).", "of_which_eV": {"zero-point": -0.1, "spin–orbit": -0.27}, "dissociation_energy_of_Ir(hfac)(CO)⁺_into_these_in_ωB97M-V_eV": 2.4}, {"dissociative ionisation": "e⁻ + Ir(hfac)(CO) → Ir(hfac) + CO⁺ + 2 e⁻", "eV": {"ωB97M-V": 17.02, "PBE0-D3(BJ)": 17.1, "r²SCAN-D4": 17.12, "B2GP-PLYP-D3(BJ)": 17.12}, "agreement": "They agree on its sign, and span 0.10 eV (1% of ωB97M-V's).", "of_which_eV": {"zero-point": -0.1, "spin–orbit": -0.09}, "dissociation_energy_of_Ir(hfac)(CO)⁺_into_these_in_ωB97M-V_eV": 8.81}, {"dissociative attachment": "e⁻ + Ir(hfac)(CO) → Ir(hfac)⁻ + CO", "eV": {"ωB97M-V": 1.05, "PBE0-D3(BJ)": 1.34, "r²SCAN-D4": 1.42, "B2GP-PLYP-D3(BJ)": 1.63}, "agreement": "They agree on its sign, and span 0.58 eV (55% of ωB97M-V's).", "of_which_eV": {"zero-point": -0.2, "spin–orbit": -0.12}, "dissociation_energy_of_Ir(hfac)(CO)⁻_into_these_in_ωB97M-V_eV": 3.49}, {"ion pair": "e⁻ + Ir(hfac)(CO) → Ir(hfac)⁻ + CO⁺ + e⁻", "eV": {"ωB97M-V": 15.26, "PBE0-D3(BJ)": 15.32, "r²SCAN-D4": 15.25, "B2GP-PLYP-D3(BJ)": 15.65}, "agreement": "They agree on its sign, and span 0.40 eV (3% of ωB97M-V's).", "of_which_eV": {"zero-point": -0.19, "spin–orbit": -0.12}}]}], "notes": ["In ωB97M-V the lowest dissociative ionisation here is e⁻ + Ir(hfac)(CO) → Ir(hfac)⁺ + CO + 2 e⁻, at 10.61 eV. It's the lowest in the other methods too.", "In ωB97M-V the lowest dissociative attachment here is e⁻ + Ir(hfac)(CO) → Ir(CO) + hfac⁻, at -0.33 eV. It's the lowest in the other methods too."]}, "structures": [{"species": "Ir(hfac)(CO)", "spin": "singlet", "in_ωB97X-D3(BJ)": {"parts": [{"part": "Ir", "count": 1, "Hirshfeld_charge_e": 0.16}, {"part": "hfac", "count": 1, "distances_Å": {"Ir–O": [1.949, 2.021]}, "Hirshfeld_charge_e": -0.15}, {"part": "CO", "count": 1, "distances_Å": {"Ir–C": 1.843}, "Hirshfeld_charge_e": -0.01}], "angles_degrees": {"C–Ir–O": [91, 176], "O–Ir–O": [94]}, "zero_point_energy_eV": 2.11, "atoms_Å": "Ir 0.000 0.000 0.000; F 4.370 1.102 -0.896; C 4.178 -0.175 -0.542; F 5.206 -0.550 0.233; F 4.197 -0.928 -1.650; C 2.824 -0.331 0.179; O 1.866 0.053 -0.563; C 2.792 -0.847 1.476; C 1.609 -1.028 2.200; C 1.671 -1.609 3.627; F 1.179 -0.722 4.504; F 0.934 -2.725 3.698; F 2.924 -1.911 3.997; O 0.433 -0.762 1.821; H 3.735 -1.123 1.941; C -0.529 0.687 -1.626; O -0.867 1.112 -2.635"}}, {"species": "Ir(hfac)(CO)⁺", "spin": "doublet", "⟨S²⟩_in_ωB97M-V": 0.75, "spins_relaxed": ["doublet", "quartet"], "starts_relaxed": {"by the learned potential": 28, "by DFT": 4}, "in_ωB97X-D3(BJ)": {"parts": [{"part": "Ir", "count": 1, "Hirshfeld_charge_e": 0.63, "Hirshfeld_spin": 0.99}, {"part": "hfac", "count": 1, "distances_Å": {"Ir–O": [1.945, 1.985]}, "Hirshfeld_charge_e": 0.15, "Hirshfeld_spin": 0.01}, {"part": "CO", "count": 1, "distances_Å": {"Ir–C": 1.937}, "Hirshfeld_charge_e": 0.22, "Hirshfeld_spin": 0.0}], "angles_degrees": {"C–Ir–O": [89, 177], "O–Ir–O": [94]}, "zero_point_energy_eV": 2.11, "atoms_Å": "Ir 0.000 0.000 0.000; F 0.871 -4.563 0.324; C 1.688 -3.801 1.052; F 2.926 -4.285 0.975; F 1.289 -3.808 2.323; C 1.625 -2.350 0.512; O 0.469 -1.832 0.602; C 2.768 -1.736 -0.017; C 2.769 -0.447 -0.525; C 4.073 0.168 -1.098; F 3.872 0.499 -2.373; F 4.379 1.262 -0.399; F 5.080 -0.697 -1.022; O 1.801 0.401 -0.615; H 3.701 -2.296 -0.033; C -0.544 1.772 -0.561; O -0.834 2.806 -0.896"}}, {"species": "Ir(hfac)(CO)⁻", "spin": "doublet", "⟨S²⟩_in_ωB97M-V": 0.76, "spins_relaxed": ["doublet", "quartet"], "starts_relaxed": {"by the learned potential": 24, "by DFT": 4}, "in_ωB97X-D3(BJ)": {"parts": [{"part": "Ir", "count": 1, "Hirshfeld_charge_e": -0.14, "Hirshfeld_spin": 0.96}, {"part": "hfac", "count": 1, "distances_Å": {"Ir–O": [2.127, 2.411]}, "Hirshfeld_charge_e": -0.57, "Hirshfeld_spin": 0.05}, {"part": "CO", "count": 1, "distances_Å": {"Ir–C": 1.784}, "Hirshfeld_charge_e": -0.29, "Hirshfeld_spin": -0.02}], "angles_degrees": {"C–Ir–O": [107, 172], "O–Ir–O": [81]}, "zero_point_energy_eV": 2.04, "atoms_Å": "Ir 0.000 0.000 0.000; F 4.166 2.385 -1.395; C 3.905 1.392 -2.248; F 4.992 0.585 -2.279; F 3.791 1.937 -3.484; C 2.621 0.600 -1.861; O 2.029 0.986 -0.853; C 2.301 -0.470 -2.741; C 1.180 -1.279 -2.577; C 0.931 -2.389 -3.625; F 1.916 -2.499 -4.544; F 0.809 -3.593 -3.036; F -0.211 -2.156 -4.303; O 0.286 -1.255 -1.693; H 2.961 -0.657 -3.587; C -0.445 0.917 1.464; O -0.727 1.527 2.424"}}], "notes_on_the_results": {"doubts": ["ωB97M-V lies 0.40 eV outside the other functionals' range for e⁻ + Ir(hfac)(CO) → Ir(hfac)⁺ + CO + 2 e⁻, so the main value is unsure. In smaller compounds of transition metals where it did so, CCSD(T) usually lay towards the others.", "In ωB97M-V, Ir(hfac)⁻ is a mixture of spins (⟨S²⟩ is 1.35, against 0.75 for a pure doublet), and no energy is corrected for that.", "In the reference determinant of B2GP-PLYP-D3(BJ), Ir(hfac)(CO)⁻ at the neutral's structure is a mixture of spins (⟨S²⟩ is 1.55, against 0.75 for a pure doublet), which makes B2GP-PLYP-D3(BJ) less sure."]}, "run_times": ["ωB97X-D3(BJ) relaxations of a neutral species, with its vibrations, and its single points in four functionals and with spin–orbit coupling, and its ions at that structure, its Hartree–Fock orbitals and its dipole in small fields, in PySCF, 3 runs (14 to 17 atoms): 1,378 to 2,391 s each on 16 vCPUs (AMD EPYC, Intel Xeon).", "search over the ions' shapes, conformers and spins, with the learned potential OrbMol-v2, 4 runs (3 to 17 atoms): 16 to 116 s each on 4 vCPUs (AMD EPYC).", "ωB97X-D3(BJ) relaxations of a cation, with its vibrations, and its single points in four functionals and with spin–orbit coupling, in PySCF, 3 runs (14 to 17 atoms): 1,197 to 2,634 s each on 16 vCPUs (AMD EPYC).", "ωB97X-D3(BJ) relaxations of an anion, with its vibrations, and its single points in four functionals and with spin–orbit coupling, in PySCF, 3 runs (14 to 17 atoms): 806 to 5,999 s each on 16 vCPUs (AMD EPYC, Intel Xeon).", "search over shapes, conformers and spins, with the learned potential OrbMol-v2 (3 atoms): 11 s on 4 vCPUs (Intel Xeon).", "ωB97X-D3(BJ) relaxations of a neutral species, with its vibrations, and its single points in four functionals and with spin–orbit coupling, and its ions at that structure, its Hartree–Fock orbitals and its dipole in small fields, in PySCF, 2 runs (2 to 3 atoms): 21 to 468 s each on 4 vCPUs (AMD EPYC).", "ωB97X-D3(BJ) relaxations of a cation, with its vibrations, and its single points in four functionals and with spin–orbit coupling, in PySCF, 2 runs (2 to 3 atoms): 26 to 334 s each on 4 vCPUs (AMD EPYC).", "ωB97X-D3(BJ) relaxations of an anion, with its vibrations, and its single points in four functionals and with spin–orbit coupling, in PySCF (3 atoms): 484 s on 4 vCPUs (AMD EPYC).", "ωB97X-D3(BJ) relaxations of an anion, in PySCF (2 atoms): 14 s on 4 vCPUs (AMD EPYC)."]}